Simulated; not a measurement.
{"series": "Responses to fields and strains: ZrO2 with 2 X on cation sites and 4 Ta on cation sites, in a cell of 32 formula units, stress-free", "what_changes": "the element X", "about": "These values are gathered from the members' own records, and the series may have further members that aren't given here. A pair of members is compared in the methods that have both. The methods disagree on it if two put it in opposite orders, each by more than any stated margin, and it's otherwise too close to tell if one is within that margin. Signs are counted likewise. A percentage is null where the mean size is within the margin. Agreement between methods doesn't show that they're right.", "quantities": [{"quantity": "the polar phase's mean static permittivity", "methods_and_checks": ["DFT, for one domain at 0 K, from structures that the learned potential PET-MAD proposed. Each functional has its own relaxations. Against measurements, the static permittivity of stress-free cells in r²SCAN+rVV10 had errors of −31 to +145% (8 values) in HfO2 and its alloys and −11 to +27% (6 values) in ZrO2 and its alloys."], "members": [{"member": "Mg", "r²SCAN+rVV10": 25.8, "r²SCAN": 26.9, "PBEsol": 27.0, "LDA": 25.3, "HSE06": 25.9}, {"member": "Ca", "r²SCAN+rVV10": 27.4, "r²SCAN": 28.6, "PBEsol": 28.4, "LDA": 25.9, "HSE06": 27.2}, {"member": "Sr", "r²SCAN+rVV10": 28.5, "r²SCAN": 30.3, "PBEsol": 29.7, "LDA": 27.6, "HSE06": 29.3}, {"member": "Ba", "r²SCAN+rVV10": 27.4, "r²SCAN": 29.2, "PBEsol": 28.8, "LDA": 26.4, "HSE06": 28.9}], "agreement": {"margin": 0.3, "all methods": {"on_each_member's_sign": {"agree": 4, "disagree": 0}, "on_each_pair's_order": {"agree": 5, "disagree": 0, "too_close_to_tell": 1}}, "r²SCAN against r²SCAN+rVV10": {"on_each_member's_sign": {"agree": 4, "disagree": 0}, "on_each_pair's_order": {"agree": 5, "disagree": 0, "too_close_to_tell": 1}, "mean_difference": 1.48, "mean_absolute_difference_as_percent_of_the_mean_size": 5.4, "mean_absolute_difference_in_changes_between_members_as_percent_of_their_mean_size": 33.3}, "PBEsol against r²SCAN+rVV10": {"on_each_member's_sign": {"agree": 4, "disagree": 0}, "on_each_pair's_order": {"agree": 5, "disagree": 0, "too_close_to_tell": 1}, "mean_difference": 1.2, "mean_absolute_difference_as_percent_of_the_mean_size": 4.4, "mean_absolute_difference_in_changes_between_members_as_percent_of_their_mean_size": 14.8}, "LDA against r²SCAN+rVV10": {"on_each_member's_sign": {"agree": 4, "disagree": 0}, "on_each_pair's_order": {"agree": 5, "disagree": 0, "too_close_to_tell": 1}, "mean_difference": -0.975, "mean_absolute_difference_as_percent_of_the_mean_size": 3.6, "mean_absolute_difference_in_changes_between_members_as_percent_of_their_mean_size": 38.3}, "HSE06 against r²SCAN+rVV10": {"on_each_member's_sign": {"agree": 4, "disagree": 0}, "on_each_pair's_order": {"agree": 5, "disagree": 0, "too_close_to_tell": 1}, "mean_difference": 0.55, "mean_absolute_difference_as_percent_of_the_mean_size": 2.4, "mean_absolute_difference_in_changes_between_members_as_percent_of_their_mean_size": 71.6}}}, {"quantity": "the polar phase's e33, in C/m²", "methods_and_checks": ["DFT, for one domain at 0 K, from structures that the learned potential PET-MAD proposed. Each functional has its own relaxations. Signs are for an axis along the polarisation, as counted from the fluorite structure. This quantity wasn't checked against measurements in HfO2 or ZrO2."], "members": [{"member": "Mg", "r²SCAN+rVV10": -1.74, "r²SCAN": -1.64, "PBEsol": -1.6, "LDA": -1.8, "HSE06": -1.59}, {"member": "Ca", "r²SCAN+rVV10": -1.51, "r²SCAN": -1.43, "PBEsol": -1.3, "LDA": -1.39, "HSE06": -1.33}, {"member": "Sr", "r²SCAN+rVV10": -1.4, "r²SCAN": -1.47, "PBEsol": -1.23, "LDA": -1.37, "HSE06": -1.56}, {"member": "Ba", "r²SCAN+rVV10": -1.62, "r²SCAN": -1.86, "PBEsol": -1.61, "LDA": -1.62, "HSE06": -2.35}], "agreement": {"margin": 0.015, "all methods": {"on_each_member's_sign": {"agree": 4, "disagree": 0}, "on_each_pair's_order": {"agree": 4, "disagree": 2}}, "r²SCAN against r²SCAN+rVV10": {"on_each_member's_sign": {"agree": 4, "disagree": 0}, "on_each_pair's_order": {"agree": 4, "disagree": 2}, "mean_difference": -0.0325, "mean_absolute_difference_as_percent_of_the_mean_size": 7.8, "mean_absolute_difference_in_changes_between_members_as_percent_of_their_mean_size": 103.5}, "PBEsol against r²SCAN+rVV10": {"on_each_member's_sign": {"agree": 4, "disagree": 0}, "on_each_pair's_order": {"agree": 5, "disagree": 0, "too_close_to_tell": 1}, "mean_difference": 0.132, "mean_absolute_difference_as_percent_of_the_mean_size": 8.5, "mean_absolute_difference_in_changes_between_members_as_percent_of_their_mean_size": 55.8}, "LDA against r²SCAN+rVV10": {"on_each_member's_sign": {"agree": 4, "disagree": 0}, "on_each_pair's_order": {"agree": 6, "disagree": 0}, "mean_difference": 0.0225, "mean_absolute_difference_as_percent_of_the_mean_size": 3.3, "mean_absolute_difference_in_changes_between_members_as_percent_of_their_mean_size": 50.4}, "HSE06 against r²SCAN+rVV10": {"on_each_member's_sign": {"agree": 4, "disagree": 0}, "on_each_pair's_order": {"agree": 4, "disagree": 2}, "mean_difference": -0.14, "mean_absolute_difference_as_percent_of_the_mean_size": 19.5, "mean_absolute_difference_in_changes_between_members_as_percent_of_their_mean_size": 269.0}}}, {"quantity": "the polar phase's d33 with its plane clamped, in pm/V", "methods_and_checks": ["DFT, for one domain at 0 K, from structures that the learned potential PET-MAD proposed. Each functional has its own relaxations. Signs are for an axis along the polarisation, as counted from the fluorite structure. This quantity wasn't checked against measurements in HfO2 or ZrO2."], "members": [{"member": "Mg", "r²SCAN+rVV10": -4.74, "r²SCAN": -4.45, "PBEsol": -4.51, "LDA": -4.93, "HSE06": -4.16}, {"member": "Ca", "r²SCAN+rVV10": -4.07, "r²SCAN": -3.86, "PBEsol": -3.61, "LDA": -3.67, "HSE06": -3.46}, {"member": "Sr", "r²SCAN+rVV10": -3.75, "r²SCAN": -3.97, "PBEsol": -3.38, "LDA": -3.62, "HSE06": -4.16}, {"member": "Ba", "r²SCAN+rVV10": -5.08, "r²SCAN": -6.24, "PBEsol": -5.29, "LDA": -4.97, "HSE06": -8.4}], "agreement": {"margin": 0.05, "all methods": {"on_each_member's_sign": {"agree": 4, "disagree": 0}, "on_each_pair's_order": {"agree": 3, "disagree": 1, "too_close_to_tell": 2}}, "r²SCAN against r²SCAN+rVV10": {"on_each_member's_sign": {"agree": 4, "disagree": 0}, "on_each_pair's_order": {"agree": 5, "disagree": 1}, "mean_difference": -0.22, "mean_absolute_difference_as_percent_of_the_mean_size": 10.7, "mean_absolute_difference_in_changes_between_members_as_percent_of_their_mean_size": 102.6}, "PBEsol against r²SCAN+rVV10": {"on_each_member's_sign": {"agree": 4, "disagree": 0}, "on_each_pair's_order": {"agree": 6, "disagree": 0}, "mean_difference": 0.213, "mean_absolute_difference_as_percent_of_the_mean_size": 7.2, "mean_absolute_difference_in_changes_between_members_as_percent_of_their_mean_size": 46.1}, "LDA against r²SCAN+rVV10": {"on_each_member's_sign": {"agree": 4, "disagree": 0}, "on_each_pair's_order": {"agree": 4, "disagree": 0, "too_close_to_tell": 2}, "mean_difference": 0.113, "mean_absolute_difference_as_percent_of_the_mean_size": 4.7, "mean_absolute_difference_in_changes_between_members_as_percent_of_their_mean_size": 38.4}, "HSE06 against r²SCAN+rVV10": {"on_each_member's_sign": {"agree": 4, "disagree": 0}, "on_each_pair's_order": {"agree": 4, "disagree": 1, "too_close_to_tell": 1}, "mean_difference": -0.635, "mean_absolute_difference_as_percent_of_the_mean_size": 27.9, "mean_absolute_difference_in_changes_between_members_as_percent_of_their_mean_size": 274.2}}}, {"quantity": "the tetragonal phase's mean static permittivity", "methods_and_checks": ["DFT, for one domain at 0 K, from structures that the learned potential PET-MAD proposed. Each functional has its own relaxations. Against measurements, the static permittivity of stress-free cells in r²SCAN+rVV10 had errors of −31 to +145% (8 values) in HfO2 and its alloys and −11 to +27% (6 values) in ZrO2 and its alloys."], "members": [{"member": "Mg", "note": "In r²SCAN and HSE06 the tetragonal cell has distorted with the cell's own period, and only 77% of the Hf and Zr that could have eight bonds keep them. That can halve its permittivity.", "r²SCAN+rVV10": 46.2, "r²SCAN": 57.7, "PBEsol": 47.8, "LDA": 49.1, "HSE06": 49.4}, {"member": "Ca", "note": "In r²SCAN and HSE06 the tetragonal cell has distorted with the cell's own period, and only 23 to 35% of the Hf and Zr that could have eight bonds keep them. That can halve its permittivity. The other methods are in a less distorted form. In r²SCAN+rVV10 the tetragonal cell would deform if it were wholly free, so its permittivity is only that of a held cell. The other methods weren't tested for that. The tetragonal phase's ions don't respond linearly to fields of ±1 MV/cm in r²SCAN+rVV10, so its linear values may hold only for much smaller ones.", "PBEsol": 63.0, "LDA": 42.2, "HSE06": 31.2}, {"member": "Sr", "note": "In r²SCAN+rVV10, r²SCAN, PBEsol and HSE06 the tetragonal cell has distorted with the cell's own period, and only 31 to 35% of the Hf and Zr that could have eight bonds keep them. That can halve its permittivity. The other methods are in a less distorted form. The tetragonal phase's atoms moved further after its cell was relaxed, which leaves a stress of 0.6 GPa in r²SCAN+rVV10 and 0.8 GPa in PBEsol.", "r²SCAN+rVV10": 38.3, "r²SCAN": 37.2, "PBEsol": 35.0, "LDA": 45.9, "HSE06": 35.2}, {"member": "Ba", "note": "In every method the tetragonal cell has distorted with the cell's own period, and only 23 to 31% of the Hf and Zr that could have eight bonds keep them. That can halve its permittivity.", "r²SCAN+rVV10": 31.3, "r²SCAN": 32.5, "PBEsol": 33.3, "LDA": 31.7, "HSE06": 31.4}]}, {"quantity": "the monoclinic phase's mean static permittivity", "methods_and_checks": ["DFT, for one domain at 0 K, from structures that the learned potential PET-MAD proposed. Each functional has its own relaxations. Against measurements, the static permittivity of stress-free cells in r²SCAN+rVV10 had errors of −31 to +145% (8 values) in HfO2 and its alloys and −11 to +27% (6 values) in ZrO2 and its alloys."], "members": [{"member": "Mg", "r²SCAN+rVV10": 20.3, "r²SCAN": 20.7, "PBEsol": 21.1, "LDA": 20.0, "HSE06": 19.9}, {"member": "Ca", "r²SCAN+rVV10": 20.3, "r²SCAN": 20.8, "PBEsol": 21.2, "LDA": 20.0, "HSE06": 20.0}, {"member": "Sr", "r²SCAN+rVV10": 21.0, "r²SCAN": 21.6, "PBEsol": 21.9, "LDA": 20.5, "HSE06": 21.0}, {"member": "Ba", "note": "In HSE06 the monoclinic cell lies 26% of the way from the pure phase to the tetragonal phase, so its permittivity can be far from an undistorted one's.", "r²SCAN+rVV10": 22.8, "r²SCAN": 22.8, "PBEsol": 24.0, "LDA": 21.9, "HSE06": 22.2}], "agreement": {"margin": 0.2, "all methods": {"on_each_member's_sign": {"agree": 4, "disagree": 0}, "on_each_pair's_order": {"agree": 5, "disagree": 0, "too_close_to_tell": 1}}, "r²SCAN against r²SCAN+rVV10": {"on_each_member's_sign": {"agree": 4, "disagree": 0}, "on_each_pair's_order": {"agree": 5, "disagree": 0, "too_close_to_tell": 1}, "mean_difference": 0.375, "mean_absolute_difference_as_percent_of_the_mean_size": 1.8, "mean_absolute_difference_in_changes_between_members_as_percent_of_their_mean_size": 23.2}, "PBEsol against r²SCAN+rVV10": {"on_each_member's_sign": {"agree": 4, "disagree": 0}, "on_each_pair's_order": {"agree": 5, "disagree": 0, "too_close_to_tell": 1}, "mean_difference": 0.95, "mean_absolute_difference_as_percent_of_the_mean_size": 4.5, "mean_absolute_difference_in_changes_between_members_as_percent_of_their_mean_size": 14.6}, "LDA against r²SCAN+rVV10": {"on_each_member's_sign": {"agree": 4, "disagree": 0}, "on_each_pair's_order": {"agree": 5, "disagree": 0, "too_close_to_tell": 1}, "mean_difference": -0.5, "mean_absolute_difference_as_percent_of_the_mean_size": 2.4, "mean_absolute_difference_in_changes_between_members_as_percent_of_their_mean_size": 24.4}, "HSE06 against r²SCAN+rVV10": {"on_each_member's_sign": {"agree": 4, "disagree": 0}, "on_each_pair's_order": {"agree": 5, "disagree": 0, "too_close_to_tell": 1}, "mean_difference": -0.325, "mean_absolute_difference_as_percent_of_the_mean_size": 1.5, "mean_absolute_difference_in_changes_between_members_as_percent_of_their_mean_size": 23.2}}}]}